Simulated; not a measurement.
{"formula": "LaAg3S3", "space_group": "R-3", "property": "band gap under pressure", "method": {"name": "r²SCAN, from cells of slightly less and more volume with the shape and atoms relaxed, at 0 K", "program": "dft", "known_error": "In our tests of r²SCAN on nine mostly stiff crystals without moments, the gap's dE/d ln V was on average 1.0 eV from the measured one and its dE/dP 7 meV per GPa, though a soft crystal's error per GPa can be many times that."}, "notes": ["The remaining notes are on the crystal's structure and ground state.", "r²SCAN puts Cu's and Ag's filled d levels too high, so such a compound's gap is typically 0.6 to 1.1 eV too narrow, and can close."], "caution": "Some of these results are doubtful; see the notes after them.", "structure": {"cell": {"a": 7.349, "c": 20.6}, "sites": [["Ag", "18f", 0.0022, 0.3215, 0.1234], ["La", "6c", 0, 0, 0.3337], ["S", "18f", 0.0016, 0.348, 0.9212]], "relaxed_in": "r²SCAN", "starting_structure": "a calculated one from the Alexandria database"}, "values": {"gap_slope_with_pressure_meV_per_GPa": 13.6, "gap_slope_with_log_volume_eV": -0.8, "least_direct_gap_slope_with_log_volume_eV": -0.8, "hydrostatic_bulk_modulus_GPa": 58.6}, "ground_state": {"method": "r²SCAN", "program": "dft", "energy_above_hull_meV_per_atom": 37, "band_gap_eV": 1.66, "magnetic_order": "none"}, "notes_on_the_results": {"notes": ["With 2% less and more volume (steps of 0.02 in ln V), and the shape and atoms relaxed, the pressure changes by +1.22 and −1.12 GPa, which is a bulk modulus of 58.6 GPa. Each 1% of volume changes a by 0.33% and c by 0.35%.", "The r²SCAN gap changes by +15 meV when squeezed and by −17 meV when stretched, so dE/d ln V is −0.80 eV and dE/dP is 13.6 meV per GPa.", "The gap stays direct, so the least direct gap has nearly the same slope.", "A slope of under 1 eV in the volume is within the method's error, so even its sign is unsure."]}, "run_times": {"this_property": ["r²SCAN relaxation in a fixed cell, 5 runs (14 atoms, 5×5×5 k-mesh): from 8 s (1 step) to 23 s (5 steps) on 16 vCPUs (AMD EPYC), summing to 70 s.", "r²SCAN single point with band energies, 3 runs (14 atoms, bands at 14 k-points): from 10 s (3×3×3 k-mesh) to 13 s (50 k-points) on 4 vCPUs (AMD EPYC), summing to 34 s.", "Together these used 21 vCPU-minutes."]}}